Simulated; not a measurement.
{"formula": "Ni2Ga", "space_group": "P6_3/mmc", "property": "Bader charges", "method": {"name": "r²SCAN, with Bader's analysis of the density", "program": "our DFT code", "known_error": "In our tests on over 100 crystals, our DFT code's and VASP's mean charges of an element differed by 0.01 e in the median, and by about 0.3 e at most, in perchlorates, where our DFT code's match a calculation with all the electrons."}, "notes": ["Sites are numbered by element in the order of the structure's list, and are given only where an element's atoms differ by 0.05 e or more.", "A Bader charge is not an oxidation state: in a salt it's usually smaller, and in an alloy it also counts how the atoms share the space.", "Our own script averages the atoms' charges, and gives any maximum of the density on a bond between two like atoms of a non-metal or metalloid to those atoms.", "Electrons between the atoms, as in an electride, count as an atom's unless the density has a maximum there.", "The remaining notes are on the crystal's structure and ground state.", "A real form can lie above another if it is made at high pressure or temperature. DFT can also misrank two forms, as r²SCAN puts rutile above anatase, and hcp Co above bcc."], "structure": {"cell": {"a": 3.998, "c": 4.962}, "sites": [["Ni", "2a", 0, 0, 0], ["Ni", "2c", "1/3", "2/3", 0.25], ["Ga", "2d", "1/3", "2/3", 0.75]], "relaxed_in": "r²SCAN", "starting_structure": "a calculated one from the Materials Project"}, "values": {"mean_charges_e": {"Ni": -0.19, "Ga": 0.38}, "charges_of_unlike_sites_e": {"Ni1": -0.09, "Ni2": -0.29}, "mean_basin_volumes_Å3": {"Ni": 11.5, "Ga": 11.4}}, "ground_state": {"method": "r²SCAN", "program": "our DFT code", "energy_above_hull_meV_per_atom": 32, "magnetic_order": "none"}, "notes_on_the_results": {"notes": ["The remaining notes are on the crystal's structure and ground state.", "The crystal lies 32 meV per atom above another structure of this formula, one built by analogy with a form of Pt₂Ga, in space group Pmma."]}, "run_times": {"this_property": ["Our DFT code, r²SCAN single point with Bader charges (6 atoms, 1,470 k-points): 16 s on 4 vCPUs (AMD EPYC)."]}}